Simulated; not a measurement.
{"subject": "a clean grain boundary", "material": "Ta (bcc)", "boundary": "Σ9 (110) twist boundary", "method": "Plane-wave PAW DFT in our DFT code, at 0 K, without vibrations or spin–orbit coupling. The cell is a periodic bicrystal of 117 atoms, with two equivalent boundaries about 15 Å apart. r²SCAN relaxed its atoms (to 0.01 eV/Å, from a shaken start in place of the program's test for saddles) and its third vector, with the other two held at r²SCAN's bulk lattice. The boundary's energy is the bicrystal's excess over the perfect crystal, on the same k-points in the plane. The work of separation is the energy to part one boundary into two faces in the same repeat, so it has no plastic work and no larger reconstruction. The faces are as the cut leaves them, and may keep part of the boundary. r²SCAN relaxed the faces on a coarser mesh, and their energy is on the bicrystal's. The values in PBEsol and RPBE are single points on r²SCAN's structures, scaled evenly to each method's own bulk volume. The bicrystal's mesh has 50 k-points, a Gaussian smearing of 0.15 eV is extrapolated to none, and the smooth cutoff's middle is 450 eV in r²SCAN, 450 eV in PBEsol and 450 eV in RPBE. The search for lower electronic states was on for these energies.", "search": "Potentials only proposed the structures. 12,702 trials, many with annealing, varied the grains' slide and the boundary's number of atoms, in repeats of up to 2 coincidence cells. Most ran on the learned potential NEP89, and the learned potential PET-MAD ranked the best. The first two searches, which were independent, ended on the same energy. r²SCAN relaxed 4 candidates, and this is the lowest that ended soundly, or the simplest within 0.003 J/m² plus 0.7% of it. The cut is the weakest that the potential found among 77 flat and wavy ones.", "lab_check": "This sort missed its lab check, of clean boundaries in metals. The median of three of our higher-energy boundaries stood for a polycrystal. The energies were measured hot, and ours are at 0 K. Works of separation are unchecked.", "our_tests": "These are of samples from all our crystals. Of 62 boundaries searched again, about three times as long and from other seeds, 4 fell by 3 to 5% in energy and no other by over 1%. In 30, grains 1.7 times as thick changed the energy by 1.3% on average (at most 6.5%), and the excess volume by 0.03 Å (10% of its mean). Relaxing 13 again, with no symmetry and the program's own tolerances and test for saddles, left 12 within 0.5%, while one grain of the other transformed. On six, VASP's r²SCAN was within 3% of our DFT code's in the work of separation, and in the energy within 4%, or 0.003 J/m² for a twin of 0.02.", "geometry": {"disorientation_deg": 38.9, "lower_grain's_directions": {"x": "[1-14]", "y": "[2-2-1]"}, "r²SCAN_lattice_constants_A": [3.305, 3.305, 3.305], "in_series": ["twist on (110), at 38.9° (the twist angle)"]}, "boundary_energy_J_m2": {"r²SCAN": 0.565, "PBEsol": 0.602, "RPBE": 0.531}, "work_of_separation_J_m2": {"r²SCAN": 4.86, "PBEsol": 4.91, "RPBE": 4.21}, "agreement": "The methods agree on the sign of the boundary's energy, and span 13% of r²SCAN's value. The methods agree on the sign of the work of separation, and span 14% of r²SCAN's value.", "r²SCAN_plain_faces": {"about": "r²SCAN relaxed the perfect crystal's slab, 14 Å thick or more and in its smallest repeat, at the flat cut on this plane that the potential found weakest. Where the grains' planes differ, it's the mean of their two slabs. The work to those faces is the work of that cleaving less the boundary's energy.", "work_of_cleaving_the_perfect_crystal_J_m2": 5.13, "work_of_separation_to_those_faces_J_m2": 4.57}, "r²SCAN_form": {"about": "A bond joins atoms within 3.99 Å. An atom is disturbed if its nearest shells, of twelve or more atoms, lie, as a root mean square, over a tenth of the shortest bond from their places in either grain. A hole's radius is the distance from its middle to the nearest nucleus. Counts are for one boundary.", "excess_volume_A3_per_A2": 0.06, "repeat_in_coincidence_cells": 1, "repeat's_area_A2": 69.5, "the_boundary's_plane_is": "no mirror or glide plane", "disturbed_atoms_per_nm2": 56.1, "net_bonds_missing_per_nm2": 0.0, "bonds_cut_in_separation_per_nm2": 51.8, "shortest_distances_A": {"bicrystal": {"Ta–Ta": 2.8}, "bulk": {"Ta–Ta": 2.86}}, "roomiest_hole's_radius_A": {"bicrystal": 1.94, "bulk": 1.85}}, "r²SCAN_sites": {"about": "The 12 most disturbed of the boundary's unlike sites, and then the bulk's.", "columns": ["element", "height_over_the_boundary_A", "in_each_repeat", "bonds", "shortest_bond_A", "mean_bond_A", "voronoi_volume_A3", "bader_charge_e"], "rows": [["Ta", 0.0, 1, 14, 2.84, 3.07, 18.1, -0.06], ["Ta", 2.27, 2, 14, 2.81, 3.08, 17.9, -0.07], ["Ta", 2.26, 4, 14, 2.8, 3.07, 17.9, -0.06], ["Ta", 0.0, 2, 14, 2.81, 3.04, 17.9, 0.05], ["Ta", 0.0, 2, 14, 2.8, 3.04, 18.0, 0.05], ["Ta", 0.01, 4, 14, 2.81, 3.06, 18.0, -0.01], ["Ta", 2.36, 4, 14, 2.83, 3.07, 18.3, 0.02], ["Ta", 2.36, 4, 14, 2.83, 3.07, 18.3, 0.03], ["Ta", 2.38, 4, 14, 2.82, 3.07, 18.3, 0.01], ["Ta", 4.67, 4, 14, 2.83, 3.07, 18.3, 0.02], ["Ta", 4.67, 4, 14, 2.82, 3.07, 18.3, 0.02], ["Ta", 4.67, 4, 14, 2.82, 3.07, 18.3, 0.03], ["Ta", "bulk", null, 14, 2.86, 3.05, 18.0, 0.0]]}, "r²SCAN_other_forms": [{"repeat_in_coincidence_cells": 1, "boundary_energy_J_m2": 0.574, "excess_volume_A3_per_A2": 0.08}, {"repeat_in_coincidence_cells": 2, "boundary_energy_J_m2": 0.593, "excess_volume_A3_per_A2": 0.08}], "r²SCAN_structure": {"about": "The relaxed bicrystal, in Cartesian Å. One boundary lies at z = 15.25, and the other at about 1.", "cell": [[7.011, 4.957, 0.0], [-7.011, 4.957, 0.0], [-2.337, 0.002, 30.507]], "atoms": ["Ta 4.66 4.95 1.15", "Ta 0.01 8.26 1.15", "Ta 2.34 6.61 1.16", "Ta -0.01 1.65 1.16", "Ta -4.67 4.95 1.16", "Ta -2.33 6.61 1.16", "Ta 2.34 3.31 1.16", "Ta -2.34 3.31 1.17", "Ta 0.01 4.96 1.17", "Ta -7.01 4.95 3.43", "Ta -2.34 8.27 3.43", "Ta -4.67 6.61 3.44", "Ta -2.24 1.72 3.52", "Ta -0.09 6.54 3.52", "Ta 2.43 5.03 3.52", "Ta -4.77 3.23 3.52", "Ta 0.09 3.38 3.54", "Ta -2.43 4.88 3.54", "Ta 4.38 4.75 5.84", "Ta 0.29 8.47 5.84", "Ta -2.05 6.82 5.84", "Ta -0.29 1.44 5.84", "Ta 2.05 3.10 5.85", "Ta -4.39 5.16 5.85", "Ta -3.51 2.48 5.93", "Ta 1.17 5.79 5.93", "Ta -1.17 4.13 5.94", "Ta 2.73 5.22 8.20", "Ta -0.39 6.35 8.20", "Ta -1.17 9.09 8.20", "Ta 1.95 8.00 8.20", "Ta -3.51 7.44 8.21", "Ta -1.95 1.91 8.21", "Ta 0.39 3.57 8.21", "Ta -2.73 4.69 8.21", "Ta -5.84 5.78 8.21", "Ta 1.17 5.78 10.47", "Ta -1.17 4.13 10.48", "Ta -3.50 2.48 10.48", "Ta 4.39 4.75 10.56", "Ta -2.05 6.82 10.57", "Ta 2.05 3.10 10.57", "Ta 0.29 8.47 10.57", "Ta -4.38 5.16 10.57", "Ta -0.29 1.45 10.57", "Ta 2.43 5.03 12.87", "Ta -0.09 6.54 12.87", "Ta -2.43 4.89 12.89", "Ta -2.25 1.72 12.89", "Ta 0.09 3.38 12.89", "Ta -4.77 3.23 12.89", "Ta -2.34 8.26 12.98", "Ta -4.67 6.61 12.98", "Ta -7.02 4.96 12.99", "Ta 2.34 6.61 15.24", "Ta -0.01 4.96 15.24", "Ta 0.01 8.26 15.25", "Ta 4.67 4.96 15.25", "Ta 2.33 3.30 15.25", "Ta -2.34 6.61 15.25", "Ta -2.34 3.31 15.25", "Ta -4.66 4.96 15.26", "Ta -0.01 1.65 15.26", "Ta 2.34 4.96 17.51", "Ta -0.01 6.61 17.51", "Ta -2.34 8.26 17.52", "Ta -4.77 3.37 17.61", "Ta 0.09 3.24 17.61", "Ta -2.43 1.72 17.61", "Ta -2.25 4.89 17.61", "Ta -4.58 6.54 17.63", "Ta -7.10 5.03 17.63", "Ta 2.62 6.41 19.92", "Ta -0.28 5.16 19.92", "Ta 0.29 8.05 19.92", "Ta 2.05 3.52 19.92", "Ta -2.62 6.82 19.92", "Ta 4.96 4.75 19.92", "Ta -3.50 4.13 20.03", "Ta -1.17 2.48 20.03", "Ta -5.84 5.78 20.03", "Ta 1.17 5.79 22.28", "Ta 3.50 4.13 22.28", "Ta -1.17 7.44 22.28", "Ta -1.95 4.69 22.30", "Ta -2.73 1.92 22.30", "Ta -5.06 3.57 22.30", "Ta 0.39 3.04 22.30", "Ta -4.28 6.34 22.30", "Ta -7.40 5.23 22.31", "Ta 1.95 3.57 24.61", "Ta -1.94 9.65 24.61", "Ta 2.73 6.34 24.61", "Ta -2.73 6.88 24.61", "Ta -0.39 5.23 24.62", "Ta 0.39 7.99 24.62", "Ta -5.84 5.78 24.63", "Ta -1.17 2.48 24.63", "Ta -3.51 4.13 24.63", "Ta 3.51 4.13 26.88", "Ta 1.17 5.79 26.89", "Ta -1.17 7.44 26.89", "Ta -7.29 5.17 27.00", "Ta 0.28 3.10 27.00", "Ta -2.62 1.87 27.00", "Ta -4.39 6.40 27.00", "Ta -2.05 4.75 27.00", "Ta -4.96 3.51 27.00", "Ta 2.25 3.38 29.29", "Ta -2.25 9.84 29.29", "Ta 0.09 8.19 29.31", "Ta -0.09 5.03 29.31", "Ta 2.43 6.54 29.31", "Ta -2.43 6.68 29.31", "Ta 0.00 1.65 29.40", "Ta -4.68 4.95 29.41", "Ta -2.33 3.31 29.41"]}, "run_times": ["search for the boundary's low forms, on the learned potential NEP89 (in LAMMPS) and the learned potential PET-MAD, 6 runs: 1,192 to 1,618 s each on 16 vCPUs (AMD EPYC, Intel Xeon).", "r²SCAN relaxation of the bulk, in our DFT code (1 atoms): 16 s on 16 vCPUs (AMD EPYC).", "r²SCAN relaxation of one form of the boundary, with single points of it and of the perfect crystal, in our DFT code, 3 runs (108 to 117 atoms): 1,306 to 1,793 s each on 16 vCPUs (Intel Xeon).", "r²SCAN relaxation of one form of the boundary, with single points of it and of the perfect crystal, in our DFT code (216 atoms): 1,401 s on 32 vCPUs (AMD EPYC).", "r²SCAN single points of the bicrystal and the perfect crystal, in our DFT code, 3 runs (108 to 216 atoms): 115 to 206 s each on one H100.", "search for the weakest cut, on the learned potential PET-MAD (117 atoms): 66 s on 16 vCPUs (Intel Xeon).", "r²SCAN relaxation and single point of the cleaved cell, in our DFT code (117 atoms): 210 s on one H100.", "PBEsol relaxation of the bulk, in our DFT code (1 atoms): 15 s on 16 vCPUs (AMD EPYC).", "PBEsol single points of the bicrystal and the perfect crystal, in our DFT code (117 atoms): 80 s on one H100.", "PBEsol single point of the cleaved cell, in our DFT code (117 atoms): 64 s on one H100.", "RPBE relaxation of the bulk, in our DFT code (1 atoms): 19 s on 16 vCPUs (AMD EPYC).", "RPBE single points of the bicrystal and the perfect crystal, in our DFT code (117 atoms): 91 s on one H100.", "RPBE single point of the cleaved cell, in our DFT code (117 atoms): 71 s on one H100.", "search for the perfect crystal's weakest flat cut, on the learned potential PET-MAD (6 atoms): 18 s on 8 vCPUs (AMD EPYC).", "r²SCAN relaxation and single point of the cleaved cell, in our DFT code (6 atoms): 162 s on 8 vCPUs (AMD EPYC)."]}